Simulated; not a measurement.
{"formula": "MgS", "space_group": "F-43m", "property": "relaxed structure and ground state", "method": {"name": "PBE", "program": "dft", "in_general": "The crystal is relaxed with density functional theory in a plane-wave PAW code, using PBE, a GGA functional, with spin. DFT starts from a learned potential's guess (PET-MAD or PET-OMat) where that lies near the starting structure, and from the starting structure too where the guess goes far. A few collinear magnetic orders are tried wherever a moment survives, and the relaxation keeps the starting symmetry unless such an order lowers it. All this is at 0 K, for perfectly ordered crystals, without zero-point energy, spin–orbit coupling, a Hubbard U or long-range dispersion forces."}, "structure": {"cell": {"a": 5.697}, "sites": [["Mg", "4a", 0, 0, 0], ["S", "4c", 0.25, 0.25, 0.25]], "relaxed_in": "PBE", "starting_structure": "a calculated one from the Open Quantum Materials Database", "before_relaxation": {"space_group": "F-43m", "cell": {"a": 5.68}, "sites": [["Mg", "4a", 0, 0, 0], ["S", "4c", 0.25, 0.25, 0.25]]}}, "values": {"volume_Å3_per_atom": 23.11, "density_g_per_cm3": 2.03, "formation_energy_eV_per_atom": -1.429, "band_gap_eV": 3.38, "least_direct_gap_eV": 3.38, "magnetic_order": "none"}, "notes_on_the_results": {"notes": ["Relaxed MgS: space group F-43m, 2 atoms in the primitive cell, 23.11 Å³ per atom, 2.03 g/cm³", "Neighbours: Mg has 4 S at 2.47 Å [MgS₄ tetrahedron]. S has 4 Mg at 2.47 Å.", "Formation energy: −1.429 eV per atom, from hcp Mg (space group P6_3/mmc) and orthorhombic S₈ (space group Fddd).", "Magnetism: no moments survive from a start with parallel spins.", "Band gap (PBE): 3.38 eV, direct, at Γ."]}, "run_times": {"this_calculation": ["PBE single point, 2 runs (2 atoms): 3 s (6×6×6 k-mesh, spin-polarised) and 3 s (9×9×9 k-mesh) on 4 vCPUs (AMD EPYC).", "PBE relaxation (2 atoms, 6×6×6 k-mesh, 4 steps): 3 s on 4 vCPUs (AMD EPYC).", "PBE single point with band energies, 4 runs (2 atoms, 6×6×6 k-mesh): from 2 s to 3 s (both of those: bands at 11 k-points) on 4 vCPUs (AMD EPYC), summing to 11 s.", "Together these used 80 vCPU-seconds."]}}